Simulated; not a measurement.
{"formula": "Cs4CaBr6", "space_group": "R-3c", "property": "band gap", "method": {"name": "HSE06, without phonons or spin–orbit coupling, but for the values that name the coupling", "program": "dft"}, "notes": ["The change that spin–orbit coupling makes to the gap is from HSE06 made self-consistent with it."], "values": {"band_gap_eV": 5.55, "gap_type": "direct", "valence_top_at": "Γ", "conduction_bottom_at": "Γ", "least_direct_gap_eV": 5.55, "band_gap_with_spin_orbit_eV": 5.37, "least_direct_gap_with_spin_orbit_eV": 5.37}, "structure": {"cell": {"a": 13.484, "c": 17.21}, "sites": [["Cs", "6a", 0, 0, 0.25], ["Cs", "18e", 0.3704, 0, 0.25], ["Ca", "6b", 0, 0, 0], ["Br", "36f", 0.0254, 0.1872, 0.4022]], "relaxed_in": "r²SCAN+rVV10", "starting_structure": "a calculated one from the Alexandria database"}, "ground_state": {"method": "r²SCAN+rVV10", "program": "dft", "energy_above_hull_meV_per_atom": 2, "band_gap_eV": 4.89, "magnetic_order": "none"}, "notes_on_the_results": {"on_the_method": {"known_error": "In our tests on ten ionic halides to which it gave 4 to 6 eV, HSE06 was 1.1 to 2.6 eV narrower than the measured band gap."}}, "run_times": {"this_property": ["HSE06 single point (22 atoms, 2×2×2 k-mesh): 9 s on 32 vCPUs (AMD EPYC).", "r²SCAN+SOC single point with band energies (22 atoms, 2×2×2 k-mesh, with a search for the band edges over many further k-points): 32 s on 16 vCPUs (Intel Xeon).", "HSE06 single point with band energies (22 atoms, 4 k-points, bands at 2 k-points): 28 s on 16 vCPUs (Intel Xeon).", "HSE06+SOC single point (22 atoms, 4 k-points): 55 s on 16 vCPUs (Intel Xeon).", "r²SCAN single point, 2 runs (22 atoms): 26 s (3×3×3 k-mesh) and 39 s (54 k-points) on 4 vCPUs (Intel Xeon).", "r²SCAN single point with band energies (22 atoms, 3×3×3 k-mesh, bands at 24 k-points): 21 s on 16 vCPUs (Intel Xeon).", "r²SCAN single point with band energies (22 atoms, 3×3×3 k-mesh, bands at 3 k-points): 29 s on 4 vCPUs (Intel Xeon).", "Together these used 47 vCPU-minutes."]}}